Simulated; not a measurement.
{"formula": "NiVSbO6", "space_group": "P-31c", "property": "Bader charges", "method": {"name": "r²SCAN+U (U = 2.4 eV on Ni and 1 eV on V), with Bader's analysis of the density", "program": "our DFT code", "known_error": "In our tests on over 100 crystals, our DFT code's and VASP's mean charges of an element differed by 0.01 e in the median, and by about 0.3 e at most, in perchlorates, where our DFT code's match a calculation with all the electrons."}, "notes": ["A Bader charge is not an oxidation state: in a salt it's usually smaller, and in an alloy it also counts how the atoms share the space.", "Our own script averages the atoms' charges, and gives any maximum of the density on a bond between two like atoms of a non-metal or metalloid to those atoms.", "The values leave out spin–orbit coupling.", "The remaining notes are on the crystal's structure and ground state.", "In our tests on oxides of divalent Mn or Ni, the gap in r²SCAN with a U was mostly too narrow, by up to 1.8 eV.", "r²SCAN+U can choose the wrong magnetic order, or give one to a crystal that really has none."], "structure": {"cell": {"a": 5.021, "c": 8.791}, "sites": [["Ni", "2b", 0, 0, 0], ["V", "2c", "1/3", "2/3", 0.25], ["Sb", "2d", "2/3", "1/3", 0.25], ["O", "12i", 0.015, 0.3604, 0.1319]], "relaxed_in": "r²SCAN+U (U = 2.4 eV on Ni and 1 eV on V)", "starting_structure": "a calculated one from the Alexandria database"}, "values": {"mean_charges_e": {"Ni": 1.44, "V": 2.39, "Sb": 3.07, "O": -1.15}, "mean_basin_volumes_Å3": {"Ni": 9.4, "V": 6.1, "Sb": 8.8, "O": 11.9}}, "ground_state": {"method": "r²SCAN+U", "program": "our DFT code", "energy_above_hull_meV_per_atom": 144, "magnetic_order": "antiferromagnetic"}, "run_times": {"this_property": ["Our DFT code, r²SCAN+U single point with Bader charges (36 atoms, 160 k-points, spin-polarised): 77 s on 16 vCPUs (AMD EPYC)."]}}